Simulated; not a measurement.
{"material": "amorphous Sc₀.₈Ca₀.₂O₁.₄ on In₂AsP", "family": "amorphous insulators on silicon, germanium and other cubic channels", "design": {"channel": "In2AsP", "host": "Sc", "guest": "Ca", "share": 0.2, "nitrogen": 0}, "what": "one periodic stack of amorphous Sc₀.₈Ca₀.₂O₁.₄ and In₂AsP(001), with two interfaces", "formula": "Ca13In48Sc52As20O103P20", "method": "A stack is periodic, with two abrupt interfaces on In₂AsP(001), and has no native oxide, interlayer, hydrogen or fixed charge. Both of the channel's faces end in In. The insulator has just enough extra anions to take the electrons of the faces' cut bonds. The channel is an unstrained, ordered cell of eight atoms, and not a random alloy. The insulator was melted and quenched between the faces by the learned potential PET-MAD, with every mass set to 25 u, under restraints that keep the channel whole, its back bonds free of anions, the anions apart and the film unpolarised. Then r²SCAN relaxed it for up to about eight steps at one k-point, with the channel's inner planes held, and lined up the two sides by the potentials at their atoms. The insulator's edges are medians over 6 cells of the glass alone, which PET-MAD quenched and r²SCAN relaxed. They are from PBE0 with 1/ε∞ of exact exchange, in one snapshot of PET-MAD's zero-point and 300 K vibrations. The channel's edges are HSE06's at r²SCAN's lattice, with the valence edge raised as spin–orbit coupling raises r²SCAN's. The code is our DFT code, but for the channel's lattice and spin–orbit shift and the glass's ε∞, which are VASP's.", "check_against_measurements": {"summary": "This method failed its check, against internal photoemission from one group on 12 channels and photoemission from seven groups on silicon. Between channels, a change in the insulator's conduction edge over the channel's valence edge was 0.68 eV off (root mean square), where 0.5 was allowed and predicting no change gives 0.70. A change of insulator was 0.69 eV off for electrons, against 0.64, and 0.87 for holes, against 0.92. Without silica, both were about twice as far off as predicting no change. Against internal photoemission, the conduction edges of insulators other than silica lay 0.5 eV too low on silicon, on average, and 0.5 eV too high on germanium. Barriers for holes were 0.7 eV too high on average, and Al₂O₃'s and HfO₂'s on silicon 0.9 to 2.3 eV too high. Nine of the alloy channels weren't compared, SiGe among them. The channel's gap, which the barrier for electrons subtracts, is unchecked, as are the density, the permittivity and the bonds.", "properties": {}}, "caveats": ["The potential feels no long-range field, and it sets where the ions near the interface end up, and so the interface's dipole. Melting eight pairs again in r²SCAN moved their mean barriers by up to 0.7 eV, and the standard errors leave that out.", "A stack has a gap if r²SCAN gives it over 0.3 eV at its one k-point. The others are averaged in, and the mean is unsound if they are the majority.", "By our own rule, a cell is partly crystallised if its cations' strongest Bragg peak is over half a perfect crystal's. Glassy ones have 0.15 to 0.4 of it, and some lie between.", "The hybrid's gaps of these glasses can miss those of real films by about 2 eV either way. Silica's is 9.9 eV against a measured 8.9 (Afanas'ev and Stesmans, 2000)."], "this_stack": {"electron_barrier_ev": 3.064, "hole_barrier_ev": 2.063, "r2scan_gap_at_one_k_point_ev": 1.367}, "mean_of_all_stacks": {"electron_barrier_ev": 2.957, "hole_barrier_ev": 2.17, "percent_with_a_gap": 100.0}, "partly_crystallised": false, "strongest_bragg_peak_of_the_cations": 0.166, "mean_atom_of_the_channel_faces": {"bonds_to_insulator_anions": 2.25, "bonds_to_insulator_cations": 0.062, "bonds_along_the_face": 0.0, "share_with_under_four_bonds": 0.0}, "largest_force_left_ev_angstrom": 0.1, "quench_ps": 13.8, "structure_from_learned_potential": {"lattice_angstrom": [[12.012, 0.0, 0.0], [0.0, 12.012, 0.0], [0.0, 0.0, 34.547]], "sites_fractional": [["In", 0.0318, 0.0335, 0.4402], ["In", 0.2591, 0.2684, 0.4431], ["In", 0.0629, 0.4839, 0.443], ["In", 0.2251, 0.7453, 0.4344], ["In", 0.5416, 0.0221, 0.43], ["In", 0.7081, 0.2776, 0.4394], ["In", 0.514, 0.4904, 0.4362], ["In", 0.7319, 0.733, 0.4283], ["P", 0.1416, 0.3704, 0.3892], ["As", 0.377, 0.1283, 0.3958], ["P", 0.1161, 0.8838, 0.3934], ["As", 0.376, 0.628, 0.3953], ["P", 0.6188, 0.3812, 0.3839], ["As", 0.875, 0.1475, 0.4008], ["P", 0.6362, 0.8796, 0.3875], ["As", 0.8855, 0.6079, 0.3955], ["In", 0.0036, 0.2525, 0.349], ["In", 0.248, 0.0019, 0.3492], ["In", 0.9961, 0.7461, 0.3496], ["In", 0.2528, 0.5066, 0.3474], ["In", 0.4988, 0.2452, 0.3465], ["In", 0.7616, 0.0134, 0.3488], ["In", 0.5023, 0.7506, 0.348], ["In", 0.7539, 0.5065, 0.3467], ["P", 0.125, 0.125, 0.3042], ["As", 0.375, 0.375, 0.3042], ["P", 0.125, 0.625, 0.3042], ["As", 0.375, 0.875, 0.3042], ["P", 0.625, 0.125, 0.3042], ["As", 0.875, 0.375, 0.3042], ["P", 0.625, 0.625, 0.3042], ["As", 0.875, 0.875, 0.3042], ["In", 0.004, 0.0, 0.2608], ["In", 0.246, 0.25, 0.2608], ["In", 0.004, 0.5, 0.2608], ["In", 0.246, 0.75, 0.2608], ["In", 0.504, 0.0, 0.2608], ["In", 0.746, 0.25, 0.2608], ["In", 0.504, 0.5, 0.2608], ["In", 0.746, 0.75, 0.2608], ["P", 0.125, 0.375, 0.2173], ["As", 0.375, 0.125, 0.2173], ["P", 0.125, 0.875, 0.2173], ["As", 0.375, 0.625, 0.2173], ["P", 0.625, 0.375, 0.2173], ["As", 0.875, 0.125, 0.2173], ["P", 0.625, 0.875, 0.2173], ["As", 0.875, 0.625, 0.2173], ["In", 0.004, 0.25, 0.1738], ["In", 0.246, 0.0, 0.1738], ["In", 0.004, 0.75, 0.1738], ["In", 0.246, 0.5, 0.1738], ["In", 0.504, 0.25, 0.1738], ["In", 0.746, 0.0, 0.1738], ["In", 0.504, 0.75, 0.1738], ["In", 0.746, 0.5, 0.1738], ["P", 0.125, 0.125, 0.1304], ["As", 0.375, 0.375, 0.1304], ["P", 0.125, 0.625, 0.1304], ["As", 0.375, 0.875, 0.1304], ["P", 0.625, 0.125, 0.1304], ["As", 0.875, 0.375, 0.1304], ["P", 0.625, 0.625, 0.1304], ["As", 0.875, 0.875, 0.1304], ["In", 0.9967, 0.0073, 0.0843], ["In", 0.2457, 0.2517, 0.087], ["In", 0.0045, 0.5004, 0.0878], ["In", 0.2492, 0.7505, 0.0861], ["In", 0.5054, 0.0007, 0.0864], ["In", 0.7502, 0.2463, 0.0843], ["In", 0.5126, 0.4947, 0.0845], ["In", 0.7464, 0.7499, 0.0873], ["P", 0.1287, 0.3824, 0.0437], ["As", 0.3812, 0.1345, 0.0438], ["P", 0.1289, 0.8852, 0.0441], ["As", 0.3893, 0.628, 0.0425], ["P", 0.647, 0.3799, 0.0349], ["As", 0.8706, 0.129, 0.0339], ["P", 0.6381, 0.8811, 0.0436], ["As", 0.8817, 0.6298, 0.0433], ["In", 0.9981, 0.2821, 0.9962], ["In", 0.2622, 0.0005, 0.999], ["In", 0.0291, 0.743, 0.0023], ["In", 0.2418, 0.5186, 0.0021], ["In", 0.5377, 0.2293, 0.9994], ["In", 0.7369, 0.9965, 0.9884], ["In", 0.5056, 0.7737, 0.0012], ["In", 0.7956, 0.4955, 0.991], ["Sc", 0.2936, 0.621, 0.7134], ["O", 0.3031, 0.5646, 0.849], ["Sc", 0.3163, 0.1915, 0.6743], ["O", 0.3852, 0.1637, 0.6151], ["Sc", 0.5274, 0.6743, 0.7362], ["O", 0.2493, 0.0096, 0.541], ["O", 0.4468, 0.5355, 0.7145], ["Sc", 0.9349, 0.6539, 0.4961], ["Sc", 0.0197, 0.8282, 0.9093], ["O", 0.8125, 0.1576, 0.7144], ["O", 0.3059, 0.8247, 0.4818], ["O", 0.945, 0.4309, 0.9686], ["Ca", 0.9318, 0.5308, 0.6708], ["Sc", 0.4746, 0.0712, 0.9298], ["O", 0.1048, 0.2702, 0.5705], ["O", 0.8612, 0.0785, 0.7909], ["O", 0.9308, 0.6227, 0.7279], ["Sc", 0.6755, 0.4722, 0.8045], ["Ca", 0.102, 0.1205, 0.5292], ["Sc", 0.393, 0.0719, 0.5644], ["Sc", 0.1362, 0.8167, 0.7725], ["O", 0.5038, 0.4104, 0.8037], ["O", 0.2597, 0.6481, 0.6581], ["Sc", 0.4452, 0.5474, 0.5702], ["Sc", 0.1439, 0.649, 0.8497], ["Sc", 0.1151, 0.2543, 0.7848], ["O", 0.6431, 0.4145, 0.475], ["O", 0.3868, 0.6142, 0.5087], ["Sc", 0.7615, 0.7461, 0.9329], ["O", 0.9712, 0.0123, 0.4965], ["O", 0.197, 0.4779, 0.7244], ["Sc", 0.6637, 0.569, 0.5132], ["Sc", 0.2644, 0.7906, 0.9457], ["O", 0.5461, 0.8228, 0.6296], ["Ca", 0.3764, 0.3693, 0.7484], ["O", 0.0272, 0.177, 0.7377], ["Sc", 0.2923, 0.4718, 0.5046], ["O", 0.3867, 0.6838, 0.9264], ["Ca", 0.4901, 0.4364, 0.6603], ["Sc", 0.4976, 0.7993, 0.9025], ["O", 0.4986, 0.9512, 0.5588], ["Ca", 0.7908, 0.2258, 0.6528], ["O", 0.4294, 0.2881, 0.6921], ["O", 0.5909, 0.4771, 0.5517], ["O", 0.9733, 0.7693, 0.5369], ["O", 0.7975, 0.3432, 0.7865], ["O", 0.6116, 0.6152, 0.7839], ["O", 0.033, 0.7005, 0.8035], ["Sc", 0.9149, 0.0362, 0.7383], ["O", 0.9339, 0.752, 0.9518], ["Sc", 0.8705, 0.8923, 0.5146], ["O", 0.2318, 0.2342, 0.7321], ["Sc", 0.8897, 0.7207, 0.836], ["Sc", 0.2178, 0.5657, 0.6106], ["Sc", 0.1555, 0.0984, 0.9243], ["O", 0.2295, 0.7924, 0.8221], ["Ca", 0.8814, 0.6821, 0.5872], ["Sc", 0.9705, 0.071, 0.8376], ["O", 0.5401, 0.8342, 0.77], ["O", 0.1787, 0.2855, 0.6534], ["Sc", 0.0303, 0.3306, 0.621], ["O", 0.58, 0.7162, 0.5377], ["Sc", 0.747, 0.494, 0.8819], ["O", 0.7703, 0.5683, 0.9354], ["Sc", 0.3141, 0.9999, 0.4883], ["O", 0.4941, 0.2425, 0.9417], ["O", 0.4856, 0.7529, 0.8451], ["Ca", 0.5145, 0.3048, 0.5127], ["O", 0.0558, 0.4982, 0.6185], ["O", 0.7207, 0.9407, 0.5346], ["Sc", 0.1883, 0.053, 0.7414], ["Sc", 0.0646, 0.5658, 0.76], ["O", 0.0626, 0.1816, 0.9564], ["O", 0.3891, 0.395, 0.8833], ["O", 0.9332, 0.8953, 0.8624], ["Ca", 0.0434, 0.4203, 0.5369], ["O", 0.6607, 0.941, 0.8268], ["O", 0.2918, 0.0363, 0.6937], ["O", 0.0583, 0.9439, 0.7453], ["O", 0.629, 0.1406, 0.4665], ["O", 0.4132, 0.1201, 0.5074], ["O", 0.3632, 0.8634, 0.9863], ["O", 0.4356, 0.1638, 0.8722], ["O", 0.5487, 0.9968, 0.7104], ["Sc", 0.2726, 0.1445, 0.8424], ["Sc", 0.6675, 0.6832, 0.6434], ["O", 0.3095, 0.1111, 0.9488], ["Sc", 0.7604, 0.9502, 0.8778], ["Sc", 0.2525, 0.9016, 0.866], ["O", 0.7916, 0.5753, 0.632], ["O", 0.1446, 0.9284, 0.9462], ["Sc", 0.5218, 0.3131, 0.8513], ["O", 0.7412, 0.7657, 0.8747], ["Ca", 0.6654, 0.994, 0.7608], ["Sc", 0.2208, 0.403, 0.854], ["O", 0.691, 0.3429, 0.8564], ["O", 0.348, 0.4672, 0.6138], ["O", 0.1731, 0.7706, 0.894], ["Sc", 0.9961, 0.5229, 0.918], ["Sc", 0.6212, 0.844, 0.575], ["O", 0.3898, 0.3844, 0.4616], ["Sc", 0.5913, 0.0417, 0.5182], ["O", 0.183, 0.5399, 0.5476], ["O", 0.6014, 0.5394, 0.8567], ["Sc", 0.9406, 0.4117, 0.8247], ["O", 0.1653, 0.0999, 0.7978], ["O", 0.3776, 0.3951, 0.5431], ["O", 0.5291, 0.6003, 0.6247], ["O", 0.7933, 0.7687, 0.7908], ["O", 0.7841, 0.9203, 0.9366], ["Sc", 0.4591, 0.5799, 0.823], ["O", 0.1447, 0.0314, 0.869], ["O", 0.7519, 0.7944, 0.6092], ["O", 0.6775, 0.7053, 0.7017], ["O", 0.8794, 0.3168, 0.6029], ["O", 0.563, 0.17, 0.5579], ["Ca", 0.2233, 0.7183, 0.531], ["O", 0.8377, 0.7784, 0.4739], ["O", 0.1625, 0.6904, 0.7402], ["O", 0.6804, 0.0889, 0.6324], ["O", 0.3693, 0.9836, 0.8303], ["O", 0.576, 0.975, 0.8956], ["O", 0.9931, 0.2461, 0.8268], ["O", 0.6013, 0.1686, 0.8169], ["Sc", 0.1214, 0.3369, 0.7061], ["Sc", 0.3253, 0.5394, 0.9101], ["Sc", 0.342, 0.2877, 0.9264], ["O", 0.1628, 0.3712, 0.4833], ["O", 0.9543, 0.3465, 0.6831], ["O", 0.8188, 0.5469, 0.8288], ["O", 0.5966, 0.6511, 0.4608], ["Sc", 0.3865, 0.8215, 0.7966], ["Ca", 0.7347, 0.4328, 0.5931], ["Sc", 0.4073, 0.9251, 0.7125], ["Sc", 0.814, 0.7456, 0.7348], ["O", 0.2645, 0.2965, 0.8122], ["O", 0.1669, 0.6611, 0.975], ["Sc", 0.6403, 0.7731, 0.8163], ["O", 0.1829, 0.107, 0.4658], ["O", 0.6, 0.763, 0.9496], ["O", 0.5853, 0.0717, 0.9756], ["O", 0.3676, 0.9017, 0.9086], ["O", 0.8082, 0.9099, 0.7209], ["O", 0.3121, 0.4311, 0.9562], ["Sc", 0.4798, 0.752, 0.4929], ["O", 0.1558, 0.5101, 0.8998], ["O", 0.2895, 0.9085, 0.7569], ["Sc", 0.8932, 0.2846, 0.738], ["O", 0.0177, 0.3906, 0.7603], ["O", 0.829, 0.1025, 0.8658], ["Sc", 0.5646, 0.1865, 0.6159], ["O", 0.3326, 0.6846, 0.5859], ["O", 0.9489, 0.49, 0.4859], ["O", 0.0953, 0.4893, 0.8222], ["O", 0.3895, 0.6622, 0.7757], ["Sc", 0.7604, 0.2075, 0.825], ["Ca", 0.2812, 0.3097, 0.5912], ["Sc", 0.5254, 0.0371, 0.8437], ["O", 0.6325, 0.3272, 0.6328], ["O", 0.1169, 0.644, 0.4673], ["Sc", 0.4123, 0.7209, 0.6372], ["O", 0.9865, 0.6669, 0.8818], ["O", 0.8137, 0.5914, 0.5355], ["O", 0.5063, 0.9252, 0.4789], ["Ca", 0.673, 0.9391, 0.6676], ["O", 0.4157, 0.7615, 0.6974], ["O", 0.216, 0.2435, 0.8878], ["O", 0.9129, 0.4303, 0.8827]]}, "structure_after_r2scan": {"lattice_angstrom": [[12.012, 0.0, 0.0], [0.0, 12.012, 0.0], [0.0, 0.0, 34.547]], "sites_fractional": [["In", 0.0161, 0.023, 0.4392], ["In", 0.2443, 0.2649, 0.4421], ["In", 0.0631, 0.4855, 0.4443], ["In", 0.2415, 0.7359, 0.4346], ["In", 0.5316, 0.014, 0.4315], ["In", 0.6928, 0.2701, 0.4412], ["In", 0.5051, 0.4839, 0.4371], ["In", 0.7076, 0.732, 0.4307], ["P", 0.1344, 0.3721, 0.3886], ["As", 0.3703, 0.1243, 0.3968], ["P", 0.1169, 0.8738, 0.3959], ["As", 0.3831, 0.6243, 0.3929], ["P", 0.6153, 0.3774, 0.3848], ["As", 0.8677, 0.1453, 0.4008], ["P", 0.6312, 0.8802, 0.3861], ["As", 0.8747, 0.6115, 0.3988], ["In", 0.9999, 0.2498, 0.3493], ["In", 0.2438, 0.997, 0.3502], ["In", 0.9919, 0.7423, 0.3512], ["In", 0.2512, 0.5051, 0.3475], ["In", 0.495, 0.2412, 0.3472], ["In", 0.7596, 0.0115, 0.3486], ["In", 0.5038, 0.7508, 0.3468], ["In", 0.7527, 0.5044, 0.3482], ["P", 0.125, 0.125, 0.3042], ["As", 0.375, 0.375, 0.3042], ["P", 0.125, 0.625, 0.3042], ["As", 0.375, 0.875, 0.3042], ["P", 0.625, 0.125, 0.3042], ["As", 0.875, 0.375, 0.3042], ["P", 0.625, 0.625, 0.3042], ["As", 0.875, 0.875, 0.3042], ["In", 0.004, 0.0, 0.2608], ["In", 0.246, 0.25, 0.2608], ["In", 0.004, 0.5, 0.2608], ["In", 0.246, 0.75, 0.2608], ["In", 0.504, 0.0, 0.2608], ["In", 0.746, 0.25, 0.2608], ["In", 0.504, 0.5, 0.2608], ["In", 0.746, 0.75, 0.2608], ["P", 0.125, 0.375, 0.2173], ["As", 0.375, 0.125, 0.2173], ["P", 0.125, 0.875, 0.2173], ["As", 0.375, 0.625, 0.2173], ["P", 0.625, 0.375, 0.2173], ["As", 0.875, 0.125, 0.2173], ["P", 0.625, 0.875, 0.2173], ["As", 0.875, 0.625, 0.2173], ["In", 0.004, 0.25, 0.1738], ["In", 0.246, 0.0, 0.1738], ["In", 0.004, 0.75, 0.1738], ["In", 0.246, 0.5, 0.1738], ["In", 0.504, 0.25, 0.1738], ["In", 0.746, 0.0, 0.1738], ["In", 0.504, 0.75, 0.1738], ["In", 0.746, 0.5, 0.1738], ["P", 0.125, 0.125, 0.1304], ["As", 0.375, 0.375, 0.1304], ["P", 0.125, 0.625, 0.1304], ["As", 0.375, 0.875, 0.1304], ["P", 0.625, 0.125, 0.1304], ["As", 0.875, 0.375, 0.1304], ["P", 0.625, 0.625, 0.1304], ["As", 0.875, 0.875, 0.1304], ["In", 0.9951, 0.0075, 0.0844], ["In", 0.2435, 0.2526, 0.0876], ["In", 0.9996, 0.5043, 0.0873], ["In", 0.2478, 0.7485, 0.0861], ["In", 0.5077, 0.9987, 0.0869], ["In", 0.7489, 0.2442, 0.0839], ["In", 0.5115, 0.4932, 0.0848], ["In", 0.7477, 0.747, 0.0867], ["P", 0.117, 0.374, 0.0455], ["As", 0.3848, 0.1367, 0.046], ["P", 0.1254, 0.8824, 0.0448], ["As", 0.3784, 0.6164, 0.0431], ["P", 0.6399, 0.3739, 0.0349], ["As", 0.8596, 0.1165, 0.034], ["P", 0.6274, 0.8704, 0.0433], ["As", 0.8799, 0.6317, 0.0411], ["In", 0.9883, 0.2683, 0.9985], ["In", 0.2721, 0.9931, 0.0063], ["In", 0.0223, 0.7529, 0.9975], ["In", 0.2272, 0.5074, 0.0034], ["In", 0.5324, 0.2222, 0.9973], ["In", 0.7221, 0.9788, 0.9872], ["In", 0.4918, 0.7587, 0.0015], ["In", 0.7877, 0.4865, 0.9931], ["Sc", 0.2692, 0.5892, 0.7155], ["O", 0.277, 0.5359, 0.8504], ["Sc", 0.2868, 0.1594, 0.6736], ["O", 0.3564, 0.1328, 0.6147], ["Sc", 0.5021, 0.6428, 0.7379], ["O", 0.2244, 0.012, 0.5397], ["O", 0.4217, 0.502, 0.7168], ["Sc", 0.8845, 0.6428, 0.5018], ["Sc", 0.997, 0.8017, 0.9071], ["O", 0.7899, 0.1286, 0.7131], ["O", 0.3073, 0.8221, 0.4837], ["O", 0.9316, 0.4136, 0.9704], ["Ca", 0.905, 0.5032, 0.6711], ["Sc", 0.4566, 0.0538, 0.9302], ["O", 0.0792, 0.2596, 0.5703], ["O", 0.8332, 0.0463, 0.7907], ["O", 0.9048, 0.5916, 0.7281], ["Sc", 0.6485, 0.4403, 0.8064], ["Ca", 0.0765, 0.1199, 0.527], ["Sc", 0.3766, 0.047, 0.5625], ["Sc", 0.1088, 0.7862, 0.7722], ["O", 0.476, 0.3794, 0.8064], ["O", 0.2363, 0.6211, 0.6602], ["Sc", 0.4164, 0.5224, 0.5723], ["Sc", 0.1187, 0.6199, 0.8497], ["Sc", 0.0854, 0.2236, 0.7865], ["O", 0.6255, 0.4027, 0.4779], ["O", 0.3868, 0.6018, 0.5144], ["Sc", 0.7422, 0.7217, 0.933], ["O", 0.9558, 0.9998, 0.4957], ["O", 0.1721, 0.4447, 0.7259], ["Sc", 0.6319, 0.553, 0.5173], ["Sc", 0.2443, 0.7737, 0.9463], ["O", 0.5207, 0.8019, 0.6317], ["Ca", 0.3506, 0.3356, 0.7484], ["O", 0.0006, 0.1505, 0.7387], ["Sc", 0.2774, 0.4673, 0.5024], ["O", 0.3643, 0.6598, 0.9283], ["Ca", 0.4614, 0.411, 0.6613], ["Sc", 0.4728, 0.772, 0.9036], ["O", 0.4736, 0.9163, 0.5525], ["Ca", 0.762, 0.197, 0.6527], ["O", 0.4011, 0.2574, 0.6902], ["O", 0.5641, 0.4539, 0.5549], ["O", 0.9368, 0.7563, 0.54], ["O", 0.7687, 0.3144, 0.7869], ["O", 0.5827, 0.5834, 0.7863], ["O", 0.0053, 0.67, 0.8028], ["Sc", 0.89, 0.0083, 0.7378], ["O", 0.9151, 0.7239, 0.9506], ["Sc", 0.8499, 0.887, 0.517], ["O", 0.2063, 0.2011, 0.7336], ["Sc", 0.863, 0.6904, 0.8352], ["Sc", 0.1931, 0.5453, 0.6117], ["Sc", 0.1352, 0.0626, 0.9291], ["O", 0.2013, 0.7598, 0.8218], ["Ca", 0.8546, 0.6673, 0.5914], ["Sc", 0.9435, 0.0391, 0.8365], ["O", 0.5123, 0.8012, 0.7712], ["O", 0.149, 0.2536, 0.654], ["Sc", 0.005, 0.3078, 0.6212], ["O", 0.5796, 0.7055, 0.5429], ["Sc", 0.7215, 0.4669, 0.8834], ["O", 0.7556, 0.5454, 0.936], ["Sc", 0.2805, 0.995, 0.4865], ["O", 0.4707, 0.2278, 0.9417], ["O", 0.4574, 0.7238, 0.8463], ["Ca", 0.4946, 0.2913, 0.5139], ["O", 0.0309, 0.4759, 0.6179], ["O", 0.7068, 0.9358, 0.5414], ["Sc", 0.1649, 0.0223, 0.7431], ["Sc", 0.0383, 0.5345, 0.7605], ["O", 0.0648, 0.1599, 0.9637], ["O", 0.3575, 0.3662, 0.885], ["O", 0.9082, 0.8696, 0.8605], ["Ca", 0.0322, 0.417, 0.5382], ["O", 0.6308, 0.9099, 0.8282], ["O", 0.2698, 0.006, 0.6954], ["O", 0.0336, 0.9157, 0.7448], ["O", 0.6179, 0.1333, 0.4685], ["O", 0.4044, 0.0863, 0.5025], ["O", 0.3528, 0.8522, 0.9855], ["O", 0.4088, 0.1325, 0.8754], ["O", 0.5269, 0.9675, 0.7137], ["Sc", 0.2419, 0.1137, 0.8452], ["Sc", 0.6401, 0.6604, 0.6456], ["O", 0.2923, 0.0811, 0.9515], ["Sc", 0.7332, 0.9232, 0.8778], ["Sc", 0.2281, 0.8701, 0.8651], ["O", 0.765, 0.5537, 0.6333], ["O", 0.1035, 0.8897, 0.9479], ["Sc", 0.495, 0.282, 0.8538], ["O", 0.7168, 0.7387, 0.8751], ["Ca", 0.6448, 0.9561, 0.7632], ["Sc", 0.1952, 0.3735, 0.8561], ["O", 0.6651, 0.3164, 0.8574], ["O", 0.3197, 0.4409, 0.6149], ["O", 0.1521, 0.74, 0.8944], ["Sc", 0.9691, 0.5012, 0.9183], ["Sc", 0.6052, 0.8346, 0.5798], ["O", 0.3779, 0.379, 0.4611], ["Sc", 0.5779, 0.0227, 0.5179], ["O", 0.173, 0.5284, 0.5492], ["O", 0.5752, 0.5126, 0.859], ["Sc", 0.914, 0.3838, 0.8259], ["O", 0.1283, 0.0673, 0.8008], ["O", 0.3519, 0.3756, 0.5422], ["O", 0.5018, 0.5758, 0.6279], ["O", 0.7634, 0.7399, 0.7907], ["O", 0.7661, 0.8961, 0.9366], ["Sc", 0.4327, 0.548, 0.8241], ["O", 0.1233, 0.9992, 0.8731], ["O", 0.7301, 0.7791, 0.6159], ["O", 0.6507, 0.6744, 0.704], ["O", 0.8517, 0.292, 0.6055], ["O", 0.528, 0.1445, 0.5595], ["Ca", 0.2232, 0.7013, 0.5315], ["O", 0.8073, 0.7756, 0.4772], ["O", 0.1362, 0.6588, 0.7406], ["O", 0.6458, 0.0615, 0.6325], ["O", 0.3419, 0.9558, 0.8302], ["O", 0.5522, 0.9494, 0.8973], ["O", 0.9601, 0.2172, 0.8274], ["O", 0.5732, 0.1424, 0.8209], ["Sc", 0.0946, 0.3036, 0.7073], ["Sc", 0.2982, 0.5165, 0.9113], ["Sc", 0.3121, 0.2642, 0.9295], ["O", 0.1485, 0.3607, 0.4837], ["O", 0.9294, 0.3208, 0.6844], ["O", 0.7912, 0.5185, 0.8298], ["O", 0.5825, 0.6421, 0.4643], ["Sc", 0.3596, 0.7887, 0.7972], ["Ca", 0.7096, 0.4104, 0.595], ["Sc", 0.3855, 0.8953, 0.715], ["Sc", 0.7892, 0.7151, 0.7351], ["O", 0.2338, 0.263, 0.8146], ["O", 0.1562, 0.6508, 0.9779], ["Sc", 0.6125, 0.7405, 0.818], ["O", 0.1617, 0.1047, 0.4641], ["O", 0.5812, 0.7399, 0.95], ["O", 0.5774, 0.0646, 0.9742], ["O", 0.3406, 0.8745, 0.9079], ["O", 0.7849, 0.8794, 0.7212], ["O", 0.2888, 0.4114, 0.9582], ["Sc", 0.4782, 0.7554, 0.5002], ["O", 0.1294, 0.4841, 0.9014], ["O", 0.2625, 0.8786, 0.7581], ["Sc", 0.866, 0.2574, 0.7383], ["O", 0.9903, 0.3607, 0.7621], ["O", 0.802, 0.074, 0.8658], ["Sc", 0.5318, 0.1638, 0.6184], ["O", 0.3103, 0.6652, 0.589], ["O", 0.9508, 0.5005, 0.4874], ["O", 0.0695, 0.4598, 0.8238], ["O", 0.3617, 0.6301, 0.7766], ["Sc", 0.7344, 0.1806, 0.8261], ["Ca", 0.2576, 0.2852, 0.5902], ["Sc", 0.4971, 0.0076, 0.8449], ["O", 0.6056, 0.3024, 0.634], ["O", 0.1717, 0.6091, 0.468], ["Sc", 0.3877, 0.6973, 0.6399], ["O", 0.9617, 0.6407, 0.8806], ["O", 0.7846, 0.5672, 0.5395], ["O", 0.5397, 0.8997, 0.4762], ["Ca", 0.651, 0.915, 0.67], ["O", 0.3921, 0.7311, 0.7001], ["O", 0.1901, 0.2126, 0.8908], ["O", 0.8867, 0.4039, 0.8838]]}, "definitions": "The barrier for holes is the channel's valence edge less the insulator's, and that for electrons is the insulator's conduction edge less the channel's. By our own rule, the glass's valence edge passes over one filled level for every 20 anions, which in oxides usually puts it 0.2 to 0.7 eV under the highest, and with nitrogen can put it further. Its conduction edge passes over up to as many empty levels that are spread over fewer than ten atoms.", "run_times": ["r²SCAN and HSE06 on the channel's crystal in our DFT code (8 atoms): 118 s on 16 vCPUs (AMD EPYC).", "melt, quench and vibrations of the glass with PET-MAD, 6 runs (108 atoms): 1,023 to 1,347 s each on 4 vCPUs (Intel Xeon).", "r²SCAN relaxation of the glass in our DFT code, 6 runs (108 atoms): 122 to 393 s each on 16 vCPUs (Intel Xeon).", "levels of the glass in our DFT code, once with HSE06 and twice with dielectric-dependent PBE0, 6 runs (108 atoms): 282 to 488 s each on 16 vCPUs (AMD EPYC, Intel Xeon).", "melt and quench of the insulator on the channel with PET-MAD, 10 runs (256 atoms): 795 to 1,354 s each on 16 vCPUs (Intel Xeon).", "r²SCAN relaxation of the stack in our DFT code, 10 runs (256 atoms): 349 to 762 s each on 16 vCPUs (Intel Xeon)."]}